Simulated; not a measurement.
{"material": "Gd₃Si₅ on ZnO(0001)", "family": "contacts to zinc oxide and gallium oxide", "design": {"semiconductor": "ZnO", "face": "(0001)", "contact": "Gd3Si5"}, "name": "Gd₃Si₅ on ZnO(0001)", "semiconductor": "ZnO", "semiconductor_face": "(0001)", "contact": "Gd3Si5", "contact_structure": "AlB₂ type with ordered vacancies", "contact_space_group": "P-62m", "spin": "none, so any magnetic order is left out", "terminating_element": null, "segregated_element": null, "method": "Periodic cells of alternating semiconductor and contact, each with two interfaces and its own orientation of the contact, which takes the strain. The learned potential PET-MAD chose each cell's endings and arrangement. Our DFT code then relaxed all but the semiconductor's middle in r²SCAN (PAW, 480 eV). A barrier joins r²SCAN's Fermi level to the bulk's HSE06 band edges through the electrostatic potential in that middle, with spin–orbit coupling in the valence edge. It is the named face's, and the interface energy is the mean of that face's and the opposite one's. The interface energy is against the bulk semiconductor and the strained contact, whose strain energy is the learned potential's, at the chemical potentials given, which are in the middle of any range that is left free, and against the pure element for any added atoms. That with no reservoir has each cell at the potentials that favour it least, of those that the two crystals allow. A relaxation has settled once its forces are under 0.12 eV/Å and the next step promises under 0.03 eV, or once they are under 0.35 eV/Å and two steps have gained under 0.03 eV.", "check_against_measurements": {"summary": "This method failed its comparison with measurements on such contacts. Against published electron barriers of 28 contacts on ZnO and β-Ga₂O₃, it was 0.57 eV off (root mean square), and 0.28 eV too low on average. The difference between two contacts was 0.75 eV off, which is worse than the 0.25 eV of predicting none, as it makes barriers vary with the metal far more than measured ones do. Compounds and interface energies are unchecked. That comparison came before the search was made to favour stoichiometric faces, and a rerun of most of its cases was still worse than predicting none. The calculated gaps of ZnO and β-Ga₂O₃ are only 2.50 and 4.19 eV, against a measured 3.35 (as quoted in Allen's thesis, University of Canterbury, 2008) and 4.88 (as quoted by Mock et al., Physical Review B 96, 245205, 2017), so hole barriers are probably too low. So these values are this method's, and aren't known to be a real contact's.", "properties": {}}, "known_limit": "Where our DFT code holds a lanthanide's 4f shell in the core, it uses pslibrary's PAW files with an added f projector. That projector was set by agreement with VASP, so a repeat in VASP isn't wholly independent.", "notes": ["on this polar face the barrier is rough, as the potential's slope in the semiconductor's middle is followed in a straight line to the face", "the 4f electrons of Gd are held in the core, as for a trivalent atom", "every interface is clean and at 0 K; the search lets the outer 3 to 4 Å of each crystal mix, which for a reactive metal can take up most or all of the contact, as that may be only 11 Å thick", "the search is short and can miss the lowest arrangement, and the barriers have no image lowering or band bending", "the k-mesh is shifted to leave out the zone's centre, so states at a band's very edge aren't sampled; a negative barrier means that the Fermi level lies in the band, and its size is rough", "VASP supplied the band edges' small steps from the k-mesh to the true extrema, and the spin–orbit shift", "the learned potential was given Y in place of Gd", "in choosing the cells, any more or less O than a stoichiometric face has was priced at whichever end of the semiconductor's range of chemical potentials favours it least", "the search could add or remove outer atoms, so the element that meets the contact needn't be the one that usually ends this face"], "caution": "Some of these results are doubtful; see the notes after them.", "electron_barrier_eV": -0.75, "hole_barrier_eV": 3.25, "hse06_band_gap_eV": 2.5, "interface_energy_J_per_m2": -2.95, "interface_energy_with_no_reservoir_J_per_m2": -0.41, "values_are": "means over the cells", "cells_without_a_result": 0, "barrier_standard_error_eV": 0.27, "barrier_standard_error_is": "from the 0.27 eV by which such a contact's cells usually scatter", "chemical_potentials_against_the_elements_eV": {"Zn": -1.64, "O": -1.64, "Gd": -0.98, "Si": -0.59}, "cells": [{"contact_face": "(0001)", "contact_strains_percent": [-3.3, -3.3], "area_angstrom2": 36.3, "formula": "Gd13O41Si16Zn36", "electron_barrier_eV": -0.75, "hole_barrier_eV": 3.25, "interface_energy_J_per_m2": -2.95, "rough_electron_barrier_at_the_opposite_face_eV": 0.39, "depth_of_the_deepest_atom_whose_bonding_differs_from_the_bulks_angstrom": 5.4, "k_mesh": [6, 6, 1], "largest_force_eV_per_angstrom": 0.262, "relaxation_settled": true, "thickest_mixed_layer_angstrom": 2.5, "contact_atoms": 29, "contact_atoms_over_3.6_angstrom_from_the_semiconductors": 14, "structure_from_the_learned_potential": {"lattice_angstrom": [[6.478, 0.0, 0.0], [-3.239, 5.61, 0.0], [2.37, -1.15, 41.288]], "species": ["Si", "Si", "Si", "Si", "Si", "O", "Gd", "Gd", "Gd", "O", "O", "O", "O", "Si", "Zn", "Zn", "Zn", "Zn", "O", "O", "O", "O", "Zn", "Zn", "Zn", "Zn", "O", "O", "O", "O", "Zn", "Zn", "Zn", "Zn", "O", "O", "O", "O", "Zn", "Zn", "Zn", "Zn", "O", "O", "O", "O", "Zn", "Zn", "Zn", "Zn", "O", "O", "O", "O", "Zn", "Zn", "Zn", "Zn", "O", "O", "O", "O", "Zn", "Zn", "Zn", "Zn", "Zn", "Zn", "O", "O", "O", "O", "Zn", "Zn", "Zn", "Zn", "O", "O", "O", "O", "Zn", "Gd", "Zn", "O", "O", "O", "O", "Gd", "Gd", "Gd", "Si", "Si", "Si", "Si", "Si", "Gd", "Gd", "Gd", "Si", "Si", "Si", "Si", "Si", "Gd", "Gd", "Gd"], "cartesian_positions_angstrom": [[2.566, 2.235, -16.143], [5.827, 0.361, -16.047], [4.071, 4.097, -15.983], [3.447, 0.004, -15.896], [0.222, 2.626, -15.882], [0.057, 5.546, -14.148], [4.525, 1.919, -13.87], [1.114, 0.373, -13.416], [0.634, 3.786, -12.862], [2.602, 2.386, -12.784], [-1.696, 3.91, -12.599], [-0.185, 1.816, -12.524], [2.484, 4.886, -12.262], [3.348, 3.566, -11.79], [0.484, 1.756, -10.292], [-1.252, 5.279, -10.066], [3.009, 2.073, -9.992], [1.091, 4.302, -9.939], [-0.035, 1.848, -8.281], [-1.58, 4.71, -8.18], [1.614, 4.64, -8.112], [3.242, 1.885, -8.082], [-1.58, 2.834, -7.558], [3.239, 5.608, -7.558], [1.556, 2.748, -7.46], [3.264, 0.02, -7.43], [-0.001, -0.0, -5.582], [4.866, 2.814, -5.58], [0.007, 5.615, -5.498], [1.607, 2.796, -5.522], [1.635, 4.671, -4.894], [3.253, 1.889, -4.897], [-1.63, 4.673, -4.901], [-0.021, 1.856, -4.895], [1.619, 4.675, -2.929], [3.239, 1.87, -2.929], [-1.619, 4.675, -2.929], [0.0, 1.87, -2.929], [0.0, 0.0, -2.296], [4.858, 2.805, -2.296], [0.0, 5.61, -2.296], [1.619, 2.805, -2.296], [0.0, 0.0, -0.316], [4.858, 2.805, -0.316], [0.0, 5.61, -0.316], [1.619, 2.805, -0.316], [1.619, 4.675, 0.316], [3.239, 1.87, 0.316], [-1.619, 4.675, 0.316], [0.0, 1.87, 0.316], [1.619, 4.675, 2.296], [3.239, 1.87, 2.296], [-1.619, 4.675, 2.296], [0.0, 1.87, 2.296], [0.0, 0.0, 2.929], [4.858, 2.805, 2.929], [0.0, 5.61, 2.929], [1.619, 2.805, 2.929], [0.051, 0.026, 4.906], [4.823, 2.823, 4.971], [-0.016, 5.613, 4.93], [1.621, 2.755, 4.902], [1.628, 4.686, 5.538], [3.247, 1.84, 5.624], [-1.594, 4.673, 5.643], [-0.037, 1.892, 5.424], [1.424, 3.236, 7.508], [2.775, 5.574, 7.56], [-1.857, 4.766, 7.684], [-0.203, 1.99, 7.866], [3.02, 2.008, 7.658], [1.327, 4.828, 8.671], [-0.368, 5.815, 8.427], [4.498, 2.979, 8.551], [0.483, 1.717, 9.638], [1.33, 4.888, 10.588], [-0.462, 5.924, 10.456], [-0.371, 0.491, 10.905], [4.373, 3.0, 10.646], [1.113, 2.957, 10.994], [2.819, 2.036, 11.449], [-1.925, 4.935, 11.766], [-0.644, 2.221, 11.946], [2.32, 1.148, 13.225], [-0.634, 3.804, 13.242], [3.05, 4.589, 13.491], [5.125, 1.318, 13.625], [0.861, 5.07, 14.214], [3.998, 2.952, 14.553], [0.621, 1.027, 14.622], [1.732, 2.974, 16.661], [3.248, 1.067, 16.766], [2.582, 5.201, 16.836], [-0.626, 2.602, 16.84], [-1.503, 4.827, 16.772], [3.843, 2.966, 18.92], [0.651, 4.779, 18.928], [0.691, 1.119, 18.925], [-0.635, 3.289, 21.048], [4.979, 1.08, 20.981], [1.736, 2.964, 21.06], [2.626, 0.744, 21.044], [3.229, 4.831, 21.059], [3.886, 2.919, 23.169], [0.671, 4.83, 23.149], [0.638, 1.133, 23.117]]}, "structure_relaxed_in_r2scan": {"lattice_angstrom": [[6.478, 0.0, 0.0], [-3.239, 5.61, 0.0], [2.412, -1.115, 41.709]], "species": ["Si", "Si", "Si", "Si", "Si", "O", "Gd", "Gd", "Gd", "O", "O", "O", "O", "Si", "Zn", "Zn", "Zn", "Zn", "O", "O", "O", "O", "Zn", "Zn", "Zn", "Zn", "O", "O", "O", "O", "Zn", "Zn", "Zn", "Zn", "O", "O", "O", "O", "Zn", "Zn", "Zn", "Zn", "O", "O", "O", "O", "Zn", "Zn", "Zn", "Zn", "O", "O", "O", "O", "Zn", "Zn", "Zn", "Zn", "O", "O", "O", "O", "Zn", "Zn", "Zn", "Zn", "Zn", "Zn", "O", "O", "O", "O", "Zn", "Zn", "Zn", "Zn", "O", "O", "O", "O", "Zn", "Gd", "Zn", "O", "O", "O", "O", "Gd", "Gd", "Gd", "Si", "Si", "Si", "Si", "Si", "Gd", "Gd", "Gd", "Si", "Si", "Si", "Si", "Si", "Gd", "Gd", "Gd"], "cartesian_positions_angstrom": [[2.533, 2.241, -16.266], [5.86, 0.348, -16.339], [4.049, 4.032, -16.276], [3.534, 0.06, -16.187], [0.191, 2.594, -16.212], [0.165, 5.532, -14.441], [4.636, 1.888, -14.07], [1.18, 0.218, -13.926], [0.888, 3.724, -13.303], [2.9, 2.358, -12.714], [-1.488, 3.899, -12.824], [0.095, 1.764, -12.762], [2.627, 4.878, -12.572], [3.576, 3.697, -11.921], [0.832, 1.544, -10.932], [-1.648, 4.971, -10.049], [2.972, 2.392, -9.906], [0.814, 4.054, -9.914], [-0.016, 1.899, -8.112], [-1.654, 4.71, -8.099], [1.551, 4.626, -8.168], [3.251, 1.927, -8.072], [-1.566, 2.834, -7.495], [3.152, 5.655, -7.593], [1.557, 2.763, -7.414], [3.224, 0.039, -7.506], [-0.032, 0.004, -5.571], [4.85, 2.829, -5.509], [-0.014, 5.626, -5.536], [1.608, 2.809, -5.468], [1.605, 4.693, -4.907], [3.244, 1.883, -4.902], [-1.651, 4.703, -4.921], [-0.026, 1.858, -4.91], [1.619, 4.675, -2.929], [3.239, 1.87, -2.929], [-1.619, 4.675, -2.929], [0.0, 1.87, -2.929], [0.0, 0.0, -2.296], [4.858, 2.805, -2.296], [0.0, 5.61, -2.296], [1.619, 2.805, -2.296], [0.0, 0.0, -0.316], [4.858, 2.805, -0.316], [0.0, 5.61, -0.316], [1.619, 2.805, -0.316], [1.619, 4.675, 0.316], [3.239, 1.87, 0.316], [-1.619, 4.675, 0.316], [0.0, 1.87, 0.316], [1.619, 4.675, 2.296], [3.239, 1.87, 2.296], [-1.619, 4.675, 2.296], [0.0, 1.87, 2.296], [0.0, 0.0, 2.929], [4.858, 2.805, 2.929], [0.0, 5.61, 2.929], [1.619, 2.805, 2.929], [0.044, 0.014, 4.905], [4.826, 2.82, 4.962], [-0.02, 5.611, 4.932], [1.628, 2.761, 4.898], [1.614, 4.682, 5.554], [3.247, 1.844, 5.643], [-1.6, 4.669, 5.663], [-0.031, 1.888, 5.374], [1.416, 3.201, 7.568], [2.803, 5.581, 7.613], [-1.855, 4.747, 7.681], [-0.201, 1.978, 7.931], [3.02, 2.002, 7.649], [1.341, 4.82, 8.661], [-0.374, 5.812, 8.458], [4.461, 2.977, 8.61], [0.352, 1.798, 9.743], [1.297, 4.908, 10.61], [-0.471, 5.935, 10.429], [-0.435, 0.522, 10.959], [4.371, 2.98, 10.65], [1.11, 2.987, 11.022], [2.807, 2.033, 11.47], [-1.931, 4.943, 11.84], [-0.678, 2.185, 12.089], [2.299, 1.105, 13.186], [-0.625, 3.776, 13.272], [3.062, 4.592, 13.55], [5.121, 1.298, 13.763], [0.877, 5.012, 14.368], [3.995, 2.96, 14.691], [0.667, 1.022, 14.734], [1.742, 2.993, 16.713], [3.165, 1.1, 16.874], [2.72, 5.096, 16.989], [-0.572, 2.635, 16.98], [-1.43, 4.82, 16.856], [3.881, 2.975, 19.049], [0.712, 4.789, 19.036], [0.735, 1.139, 19.033], [-0.589, 3.295, 21.174], [4.997, 1.104, 21.106], [1.778, 2.964, 21.201], [2.658, 0.751, 21.181], [3.23, 4.834, 21.194], [3.932, 2.924, 23.3], [0.716, 4.85, 23.311], [0.636, 1.128, 23.259]]}}], "notes_on_the_results": {"notes": ["in cell 1 one or more of the contact's atoms have at least four O neighbours, as in their oxide, which the mixed layer's thickness can miss; the barrier is that of this reacted interface", "in cell 1 the two interfaces together hold much more O than the semiconductor's formula gives, as the search could add and remove atoms; a real contact with less O to draw on could have another barrier", "at electron barriers under 0.37 eV the Fermi level is inside r²SCAN's own conduction band, whose electrons may hold the barrier up", "in its cell the two crystals have mixed, so the interface isn't abrupt: the barrier there is that of the mixed layer found, and not of the contact's own crystal and face, and the interface energy includes the heat of that reaction, as far as this thin cell and short search let it go", "the search could add or remove atoms at the chemical potentials given, as if from a reservoir, and the interface energy includes what that gained; had the two crystals been their only source, with pure elements left over, the same cells would give −0.41 J/m², or less if those elements reacted in turn"]}, "run_times": ["structure search with the learned potential PET-MAD (106 atoms): 553 s on 16 vCPUs (AMD EPYC).", "r²SCAN relaxation in our DFT code (106 atoms): 347 s on 16 vCPUs (AMD EPYC).", "r²SCAN single point in our DFT code (106 atoms): 702 s on 16 vCPUs (AMD EPYC)."]}